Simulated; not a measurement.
{"formula": "NiSbF5", "space_group": "P-1", "property": "band gap", "method": {"name": "HSE06, without phonons or spin–orbit coupling, but for the values that name the coupling", "program": "dft", "known_error": "In our tests on 44 magnetic insulators of 3d metals, HSE06 missed the measured gap, mostly an edge of absorption, by 0.7 eV on average, and was usually too wide."}, "notes": ["Whether the gap is direct is judged in the zone of the magnetic cell, which is twice as large as the crystal's primitive cell and folds its bands.", "Excitations within a partly filled d shell can absorb light far below this gap.", "That is with the moments along c, and is only an estimate, since a magnet's band edges may be other states in the two methods.", "The remaining notes are on the crystal's structure and ground state.", "r²SCAN+U can choose the wrong magnetic order, or give one to a crystal that really has none."], "values": {"band_gap_eV": 5.36, "gap_type": "direct", "least_direct_gap_eV": 5.36, "band_gap_with_spin_orbit_eV": 5.34, "sizes_of_the_largest_moments_within_atomic_spheres_μB": {"Ni": 1.75}}, "structure": {"cell": {"a": 5.121, "b": 5.781, "c": 7.293, "alpha": 76.47, "beta": 74.85, "gamma": 72.16}, "sites": [["Ni", "1a", 0, 0, 0], ["Ni", "1f", 0.5, 0, 0.5], ["Sb", "2i", 0.1061, 0.5872, 0.7159], ["F", "2i", 0.15, 0.6465, 0.1202], ["F", "2i", 0.1772, 0.165, 0.1373], ["F", "2i", 0.1977, 0.3227, 0.439], ["F", "2i", 0.2995, 0.9373, 0.7698], ["F", "2i", 0.2646, 0.8059, 0.462]], "relaxed_in": "r²SCAN+U (U = 2.4 eV on Ni)", "starting_structure": "a calculated one from the Alexandria database"}, "ground_state": {"method": "r²SCAN+U", "program": "dft", "energy_above_hull_meV_per_atom": 85, "band_gap_eV": 4.35, "band_gap_with_spin_orbit_eV": 4.33, "magnetic_order": "antiferromagnetic"}, "notes_on_the_results": {"notes": ["The gap with spin–orbit coupling is HSE06's, less the 0.02 eV that the coupling takes from the gap in r²SCAN+U on this structure."]}, "run_times": {"this_property": ["HSE06 single point with band energies (28 atoms, 18 k-points, bands at 7 k-points, spin-polarised): 97 s on 16 vCPUs (AMD EPYC)."]}}